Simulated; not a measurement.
{"formula": "Mo3Sn", "space_group": "Pm-3n", "property": "surface energy and work function", "of": {"face": "(1 1 1)", "termination": "half a plane of Mo, with Sn at 0.73 Å beneath it as cut"}, "method": {"name": "r²SCAN on a slab", "program": "dft", "known_error": "In our r²SCAN tests, work functions were 0.2 eV too low on average and up to 0.7 (37 faces of 16 crystals), and five elements' mean surface energies within 21% of measurement; compounds' are untested."}, "notes": ["The surface stress is rough: in our test on one face of a metal, it went from 0.8 to 1.9 N/m with the mesh and the thickness.", "The cut leaves half of one plane on each side, and a face that ends in a whole plane can have very different values.", "The cut breaks 33.4 Mo–Mo (2.55 to 3.12 Å) and 26.7 Mo–Sn (2.85 Å) bonds per nm², for the two new faces together.", "The slab is bare and stoichiometric. A learned potential (PET-OMat) chose its cut and starting positions, from which r²SCAN relaxed it. A reconstruction may have been missed, and no other thickness was tried.", "The values leave out spin–orbit coupling.", "The remaining notes are on the crystal's structure and ground state.", "r²SCAN puts grey tin, the reference for Sn, about 0.1 eV per atom too far below white tin, the metal (against the real difference in Mehl et al., arXiv:2010.07168). So a metal's formation energy can be about 0.1 eV too high for each Sn atom, as our fit to measured intermetallics also finds, with a wide scatter. That changes its energy above the hull only where elemental Sn is a competing phase."], "structure": {"cell": {"a": 5.093}, "sites": [["Mo", "6c", 0.25, 0, 0.5], ["Sn", "2a", 0, 0, 0]], "relaxed_in": "r²SCAN", "starting_structure": "a calculated one from the Materials Project", "slab": {"atoms": 64, "thickness_A": 11.8, "surface_cell": {"a": 7.2, "b": 12.47, "gamma": 90.0}}}, "values": {"surface_energy_J_per_m2": 2.49, "work_function_eV": 4.2, "tensile_surface_stress_averaged_over_directions_N_per_m": 3.0, "outer_atoms_move_out_from_slab_middle_A": {"Mo": -0.36}}, "ground_state": {"method": "r²SCAN", "program": "dft", "energy_above_hull_meV_per_atom": 55, "magnetic_order": "none"}, "notes_on_the_results": {"notes": ["Another cut of this face gives 2.63 J/m², as the mean of its two sides.", "Another cut of this face gives 2.6 J/m²."]}, "run_times": {"this_property": ["The learned potential PET-OMat, first guess at the structure, which DFT may not use (8 atoms): 6 s on 4 vCPUs (Intel Xeon).", "The learned potential PET-OMat, screening and relaxations of candidate slabs, 3 runs (at most 112 atoms): from 35 s (1 face) to 2.3 min (8 faces) on 16 vCPUs, summing to 3.5 min.", "r²SCAN relaxation in a fixed cell, 7 runs (cell with vacuum): from 2.0 min (24 atoms, 40 k-points, 6 steps) to 28 min (64 atoms, 15 k-points, 8 steps) on 16 vCPUs, summing to 56 min.", "r²SCAN single point, 9 runs: from 17 s (16 atoms, 832 k-points) to 16 min (64 atoms, 40 k-points, cell with vacuum) on 16 vCPUs, summing to 29 min.", "r²SCAN single point, 3 runs (8 atoms): from 28 s (1,573 k-points) to 75 s (1,584 k-points) on 4 vCPUs (Intel Xeon), summing to 2.9 min.", "Together these used 24 vCPU-hours.", "These runs were for 7 cuts of its faces together."]}}